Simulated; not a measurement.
{"formula": "Sn4P3", "space_group": "R-3m", "property": "thermal expansion", "method": {"name": "the quasi-harmonic approximation to first order (Grüneisen's relation), by finite displacements in r²SCAN", "program": "The DFT code for the forces and stresses, with our own scripts for the phonons and their sums", "known_error": "In our test of r²SCAN on 24 metals, mostly elements, the mean coefficient near 300 K was typically 10% from the measured one, and nine in ten were within 27%, while along an axis r²SCAN and PBEsol differed by up to 7 × 10⁻⁶/K in seven metals, and by 17 in a layered one."}, "notes": ["The phonons are frozen waves at 7 special wavevectors, in supercells of up to 28 atoms, with the crystal pulled and pushed by up to 0.8%.", "The modes and the stiffness are kept as at 0 K, so above 300 K a real crystal's coefficient usually rises further than these do.", "The full quasi-harmonic approximation, which lets the crystal soften as it swells, is no surer than the first order. Here the full approximation takes each frequency as a straight line in the strain. In our test on seven cubic crystals, a fifth to a third of its rise over the first-order value came from that simplification.", "The middle third of the modes may mix unlike ones, so its mean frequency may be that of none of them.", "The listed modes are at the volume of 0 K, and their Grüneisen parameters are for pressure from all sides. A single mode's is less sure than a group's, above all at a low frequency.", "In a metal the axes are much less sure than their mean.", "Left out are defects, melting and other changes of phase, and any anharmonicity beyond the modes' shift with strain.", "A mean coefficient is over the directions, and at one temperature unless a range is named. The bulk moduli are Reuss's bound. Those at 0 and 300 K are the static lattice's at those temperatures' volumes, so they have only the softening that comes from swelling. The modes are grouped by frequency, and their Grüneisen parameters are weighted by heat capacity. Those, the thermal pressures and any compliances are at the volume of 0 K with zero-point motion, and the mean coefficient is the thermal pressure over three times the modulus there.", "Wavevectors q are in the reciprocal axes of the conventional cell.", "The values leave out spin–orbit coupling.", "The remaining notes are on the crystal's structure and ground state.", "r²SCAN puts grey tin, the reference for Sn, about 0.1 eV per atom too far below white tin, the metal (against the real difference in Mehl et al., arXiv:2010.07168). So a metal's formation energy can be about 0.1 eV too high for each Sn atom, as our fit to measured intermetallics also finds, with a wide scatter. That changes its energy above the hull only where elemental Sn is a competing phase."], "caution": "Some of these results are doubtful; see the notes after them.", "structure": {"cell": {"a": 3.987, "c": 35.571}, "sites": [["Sn", "6c", 0, 0, 0.1334], ["Sn", "6c", 0, 0, 0.2898], ["P", "3a", 0, 0, 0], ["P", "6c", 0, 0, 0.4289]], "relaxed_in": "r²SCAN", "starting_structure": "a calculated one from the Materials Project"}, "values": {"mean_linear_expansion_at_300_K_1e-6_per_K": 18.0, "expansion_by_axis_at_300_K_1e-6_per_K": {"a": 15.3, "b": 15.3, "c": 23}, "thermal_pressure_by_axis_at_300_K_MPa_per_K": {"a": 3.0, "b": 3.0, "c": 2.7}, "compliances_at_0_K_per_TPa": {"S11 + S12": 7.34, "S13": -2.35, "S33": 13.9}, "mean_linear_expansion_by_temperature_1e-6_per_K": {"100 K": 14.4, "200 K": 17.3, "300 K": 18.0, "400 K": 18.3, "500 K": 18.4, "700 K": 18.6, "1000 K": null, "1300 K": null}, "mean_linear_expansion_from_300_to_1000_K_1e-6_per_K": null, "fully_quasi_harmonic_expansion_at_300_K_1e-6_per_K": 21, "mean_gruneisen_parameter_at_300_K": 1.66, "mean_frequency_by_third_of_the_modes_cm-1": {"lowest": 70, "middle": 130, "highest": 230}, "gruneisen_parameter_by_third_of_the_modes": {"lowest": 2.2, "middle": 1.7, "highest": 1.0}, "part_of_mean_expansion_by_third_of_the_modes_1e-6_per_K": {"lowest": 8.3, "middle": 6.3, "highest": 3.4}, "thermal_pressure_at_300_K_MPa_per_K": 2.8, "zero_point_swelling_percent_of_volume": 0.48, "volume_at_300_K_Å3_per_atom": 23.73, "density_at_300_K_g_per_cm3": 5.68, "static_bulk_modulus_GPa": 53, "bulk_modulus_at_0_K_GPa": 52, "bulk_modulus_at_300_K_GPa": 49, "heat_capacity_at_constant_pressure_at_300_K_J_per_K_mol_atoms": 24.6, "specific_heat_at_300_K_J_per_g_K": 0.303, "electrons_part_of_heat_capacity_J_per_K_mol_atoms": 0.2, "calculated_wavevectors": [{"at": "q = (0, 0, 3/2)", "percent_of_zone": 6.2, "modes_as_cm-1_and_gruneisen_parameter": [[19, 11.0], [19, 11.0], [43, 2.1], [43, 2.1], [43, 3.7], [57, 1.8], [63, 5.0], [63, 5.0], [81, 2.7], [81, 2.7], [112, 3.5], [141, 1.6], [166, 1.1], [166, 1.1], [194, 1.2], [217, 0.6], [217, 0.6], [224, 0.62], [232, 0.89], [232, 0.89], [243, 0.63]]}, {"at": "q = (0, 1/4, 5/4)", "percent_of_zone": 25.0, "modes_as_cm-1_and_gruneisen_parameter": [[48, 3.0], [49, 2.8], [59, 1.7], [62, 1.8], [72, 2.2], [77, 0.7], [81, 2.2], [83, 3.0], [97, 1.7], [99, 2.9], [108, 2.5], [126, 1.8], [179, 1.14], [180, 1.37], [197, 1.35], [222, 0.79], [222, 1.0], [227, 0.9], [234, 1.01], [234, 0.77], [242, 0.9]]}, {"at": "q = (1/4, 0, 1)", "percent_of_zone": 12.5, "modes_as_cm-1_and_gruneisen_parameter": [[48, 2.2], [49, 2.1], [61, 2.0], [63, 2.4], [71, 2.1], [76, 1.8], [79, 1.1], [84, 3.0], [99, 2.1], [104, 2.2], [106, 2.8], [126, 1.7], [183, 1.42], [184, 1.29], [199, 1.48], [219, 0.87], [220, 0.8], [225, 0.85], [234, 0.89], [237, 1.05], [246, 0.9]]}, {"at": "q = (1/2, 0, 1/2)", "percent_of_zone": 6.2, "modes_as_cm-1_and_gruneisen_parameter": [[56, 2.5], [63, 1.1], [75, 1.1], [78, 1.8], [81, 2.5], [89, 2.6], [89, 2.4], [91, 1.3], [92, 1.9], [104, 1.2], [115, 1.8], [142, 1.6], [195, 1.72], [206, 1.58], [219, 1.13], [226, 1.03], [229, 1.02], [235, 1.26], [238, 0.99], [250, 0.87], [251, 0.83]]}, {"at": "q = (0, 1/2, 1)", "percent_of_zone": 12.5, "modes_as_cm-1_and_gruneisen_parameter": [[57, 2.8], [68, 1.9], [72, 0.3], [80, 1.0], [84, 2.2], [85, 2.5], [85, 2.5], [89, 2.4], [92, 1.1], [105, 1.4], [118, 2.0], [143, 1.5], [192, 1.49], [204, 1.41], [215, 1.06], [224, 1.04], [230, 1.07], [235, 1.36], [238, 1.05], [248, 0.8], [251, 0.98]]}, {"at": "q = (1/4, 1/4, 3/4)", "percent_of_zone": 25.0, "modes_as_cm-1_and_gruneisen_parameter": [[63, 3.2], [74, 2.1], [76, 0.8], [81, 1.7], [82, 1.8], [85, 1.4], [86, 1.0], [94, 1.6], [101, 2.2], [109, 1.7], [115, 1.7], [127, 1.6], [194, 1.5], [198, 1.63], [217, 1.16], [222, 1.21], [224, 0.98], [229, 1.15], [230, 0.94], [244, 0.89], [248, 0.86]]}, {"at": "q = (1/4, 1/4, 3/2)", "percent_of_zone": 12.5, "modes_as_cm-1_and_gruneisen_parameter": [[63, 3.1], [74, 2.0], [76, 1.2], [80, 1.4], [82, 0.8], [83, 2.4], [86, 1.2], [95, 1.6], [103, 2.1], [107, 1.6], [115, 1.7], [127, 1.6], [197, 1.51], [200, 1.63], [218, 1.15], [222, 1.22], [225, 0.97], [231, 1.13], [234, 1.04], [243, 0.89], [249, 0.85]]}]}, "measured": ["Measured: density 5.87 g/cm³ (As3Sn4 type, X-ray diffraction)."], "ground_state": {"method": "r²SCAN", "program": "dft", "energy_above_hull_meV_per_atom": 35, "magnetic_order": "none"}, "notes_on_the_results": {"notes": ["As a check, a set that samples the zone more coarsely (2 special wavevectors, in supercells of up to 28 atoms) gives a mean coefficient of 17.2 × 10⁻⁶/K and a mean Grüneisen parameter of 1.58, both at 300 K. Along an axis the two sets' coefficients differ by up to 3.3 × 10⁻⁶/K. Both sets were chosen by the learned potential PET-OMAD, which gives 32.7 × 10⁻⁶/K for the mean coefficient at 300 K, on a structure that the potential relaxed and DFT didn't.", "By 1000 K its length along an axis has changed by over 1.7%, beyond which this first-order theory isn't trusted. At face value, and if the crystal stays solid, its mean coefficients in 10⁻⁶/K are 18.6 at 1000 K, 18.7 at 1300 K and an average of 18.5 from 300 to 1000 K, none of which is counted as a result.", "In the coarser set of wavevectors, the Grüneisen parameters of the groups of modes differ by up to 0.23, and their mean frequencies by up to 2%.", "No mode at these wavevectors has a negative Grüneisen parameter.", "In DFT the crystal has no imaginary mode at the wavevectors that were calculated for these numbers, near the volume that zero-point motion gives it. The electrons are smeared by 0.25 eV, which can hide an instability that comes from states near the Fermi level. The crystal is stable throughout the zone in the learned potential PET-OMAD, on a structure that the potential relaxed and DFT didn't. But in the learned potential PET-MAD, which relaxes the structure in place of DFT, the crystal has an imaginary mode of 12i cm⁻¹ at rest or under a slight strain. None of the distortions that DFT tried, which a separate search in learned potentials chose and which were frozen in with nothing relaxed, lowers its energy by as much as 0.3 meV per atom. If it has a very soft mode after all, so few wavevectors miss what that adds.", "A separate calculation of its harmonic spectrum, by frozen waves, found no imaginary mode at its own wavevectors."]}, "run_times": {"this_property": ["The learned potential PET-OMAD, relaxation, and quasi-harmonic phonons in supercells (7-atom unit cell): 72 s on 4 vCPUs (Intel Xeon).", "The learned potential PET-MAD, relaxation, and quasi-harmonic phonons in supercells (7-atom unit cell): 99 s on 4 vCPUs (Intel Xeon).", "The learned potential PET-OMat, relaxation, and quasi-harmonic phonons in supercells (7-atom unit cell): 68 s on 4 vCPUs (Intel Xeon).", "The learned potential PET-MAD, search for soft phonons and shears in small supercells, with nothing relaxed (7-atom unit cell, 9 irreducible q-points): 30 s on 4 vCPUs (Intel Xeon).", "The learned potential PET-OMat, search for soft phonons and shears in small supercells, with nothing relaxed (7-atom unit cell, 9 irreducible q-points): 26 s on 4 vCPUs (Intel Xeon).", "r²SCAN single point, 263 runs: from 6 s (14 atoms, 361 k-points) to 84 s (28 atoms, 60 k-points) on 16 vCPUs, summing to 2.7 h.", "r²SCAN single point, 16 runs (7 atoms, 675 k-points): 8 to 28 s each on 4 vCPUs, summing to 5.7 min.", "Together these used 44 vCPU-hours."]}}